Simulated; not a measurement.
{"formula": "LiAg4Cl5", "space_group": "P3m1", "property": "spin–orbit splittings at the band edges", "method": {"name": "r²SCAN with spin–orbit coupling", "program": "dft", "known_error": "In our tests on 11 semiconductors with no atom heavier than tellurium, r²SCAN's split-off energies were typically 5% under the measured ones (in Carrier and Wei, arXiv:cond-mat/0403409), while its gaps are usually too narrow, and its spin splittings have had only one test against measurement (Sakano et al., arXiv:1205.3005)."}, "notes": ["The bands, and so the gap, were made self-consistent with spin–orbit coupling, with no atom moved.", "Coordinates of k are in the reciprocal axes of the conventional cell.", "The remaining notes are on the crystal's structure and ground state.", "r²SCAN+rVV10 puts Cu's and Ag's filled d levels too high, so such a compound's gap is typically 1 to 2 eV too narrow, and can close."], "caution": "Some of these results are doubtful; see the notes after them.", "structure": {"cell": {"a": 3.957, "c": 35.94}, "sites": [["Li", "1a", 0, 0, 0], ["Li", "1a", 0, 0, 0.1889], ["Ag", "1a", 0, 0, 0.383], ["Ag", "1a", 0, 0, 0.5904], ["Ag", "1a", 0, 0, 0.7978], ["Ag", "1b", "1/3", "2/3", 0.0901], ["Ag", "1b", "1/3", "2/3", 0.279], ["Ag", "1b", "1/3", "2/3", 0.4867], ["Ag", "1b", "1/3", "2/3", 0.6941], ["Ag", "1b", "1/3", "2/3", 0.9015], ["Cl", "1a", 0, 0, 0.1247], ["Cl", "1a", 0, 0, 0.3134], ["Cl", "1a", 0, 0, 0.5208], ["Cl", "1a", 0, 0, 0.7282], ["Cl", "1a", 0, 0, 0.9358], ["Cl", "1b", "1/3", "2/3", 0.0205], ["Cl", "1b", "1/3", "2/3", 0.2094], ["Cl", "1b", "1/3", "2/3", 0.4171], ["Cl", "1b", "1/3", "2/3", 0.6245], ["Cl", "1b", "1/3", "2/3", 0.832]], "relaxed_in": "r²SCAN+rVV10", "starting_structure": "a calculated one from the Alexandria database"}, "values": {"r²SCAN_gap_without_the_coupling_eV": 1.48, "r²SCAN_gap_with_the_coupling_eV": 1.43, "valence_top_at": "near k = (0.06, 0, 0)", "conduction_bottom_at": "Γ", "valence_spin_splitting_meV": 21, "valence_spin_splitting_coefficient_α_eV_Å": 0.26, "conduction_spin_splitting_meV": 0, "conduction_spin_splitting_coefficient_α_eV_Å": "under 0.05"}, "ground_state": {"method": "r²SCAN+rVV10", "program": "dft", "energy_above_hull_meV_per_atom": 80, "magnetic_order": "none"}, "notes_on_the_results": {"notes": ["r²SCAN's gap with the coupling, 1.43 eV, is well under HSE06's with spin–orbit coupling, 2.45, which can make the spin splittings many times too large.", "Without the coupling, neither edge is a threefold level that lies clear of the other bands, so no split-off energy is given.", "Spins at the valence edge: the band's two branches lie 21 meV apart. The edge lies 0.102 Å⁻¹ from Γ, where time reversal makes them meet, and 10 meV higher than the band there. Near Γ they part by 2αk, with a linear coefficient α of 0.26 eV Å across [0 0 1] and next to nothing along it. The two branches carry next to no spin. What they have is about 9% of a full spin, and its share on one axis, 50%, doesn't count.", "Spins at the conduction edge: the band's two branches lie within 1 meV of each other. Near Γ they have no splitting that is linear in k, or one with a coefficient under 0.05 eV Å. The fit gives about 0.021, which is too small to be resolved here."]}, "run_times": {"this_property": ["r²SCAN single point (20 atoms, 36 k-points): 19 s on 4 vCPUs (Intel Xeon).", "r²SCAN single point (20 atoms, 144 k-points): 12 s on 16 vCPUs (Intel Xeon).", "r²SCAN single point with band energies (20 atoms, 36 k-points, bands at 26 k-points): 16 s on 16 vCPUs (Intel Xeon).", "r²SCAN single point with band energies (20 atoms, 36 k-points, bands at 6 k-points): 22 s on 4 vCPUs (Intel Xeon).", "r²SCAN+SOC single point with band energies (20 atoms, 36 k-points, with a search for the band edges over many further k-points): 2.2 min on 16 vCPUs (Intel Xeon).", "Together these used 45 vCPU-minutes."]}}